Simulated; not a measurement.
{"formula": "CoIrTe4", "space_group": "P2/m", "property": "electric field gradients and quadrupole couplings", "method": {"name": "r²SCAN+rVV10", "program": "dft", "known_error": "These runs use's own PAW data, which differ from the ground state's."}, "notes": ["The gradients are for atoms at rest. Vzz is the tensor's principal value of largest size. A coupling is the size of eQVzz/h, for the isotope's tabulated quadrupole moment Q (Stone, IAEA, INDC(NDS)-0833, 2021). A site's number counts its element's sites in the structure's order.", "Spin–orbit coupling is left out, which can move the gradients at and beside Ir and Te. In our tests it moved some heavy elements' by next to nothing, and Bi's in Bi₂Se₃ by over half."], "caution": "Some of these results are doubtful; see the notes after them.", "structure": {"cell": {"a": 5.494, "b": 3.856, "c": 6.653, "beta": 90.17}, "sites": [["Co", "1a", 0, 0, 0], ["Ir", "1f", 0, 0.5, 0.5], ["Te", "2m", 0.2513, 0, 0.6763], ["Te", "2n", 0.2389, 0.5, 0.1563]], "relaxed_in": "r²SCAN+rVV10", "starting_structure": "a calculated one from the Alexandria database"}, "values": {"sites": {"Co": {"Vzz_1e21_V_per_m2": 2.36, "asymmetry": 0.3, "isotope": "59Co", "quadrupole_coupling_size_MHz": 24.0, "highest_NQR_line_MHz": 5.09}, "Ir": {"Vzz_1e21_V_per_m2": 4.27, "asymmetry": 0.08, "Vzz_axis": "at 55° to its shortest bond (to Te)", "isotope": "191Ir", "quadrupole_coupling_size_MHz": 84.3, "highest_NQR_line_MHz": 42.2}, "Te1": {"Vzz_1e21_V_per_m2": 5.86, "asymmetry": 0.16}, "Te2": {"Vzz_1e21_V_per_m2": -7.43, "asymmetry": 0.54}}}, "ground_state": {"method": "r²SCAN+rVV10", "program": "dft", "energy_above_hull_meV_per_atom": 41, "magnetic_order": "none"}, "notes_on_the_results": {"notes": ["At Ir, a coarser mesh of k-points changes the gradient by 5%.", "By Löwdin's projections in the DFT code, Ir's d orbitals hold 8.15 electrons, and dxy + dx²−y² − (dxz + dyz)/2 − dz² is +0.02, with z along the axis of Vzz. These counts move charge from anions to cations, so they compare only between sites with like neighbours, and to about 0.03 electron. A positive imbalance makes Vzz more positive, but uneven p orbitals, which aren't counted, often outweigh it.", "The gradient at Ir is less sure than the known error says.", "At Co, Te1 and Te2, a coarser mesh of k-points may change the gradient by up to a quarter, or by 0.04 × 10²¹ V/m² where it is small."]}, "run_times": {"this_property": ["r²SCAN+rVV10 single point with electric field gradients (6 atoms, 2,772 k-points): 27 s on 16 vCPUs (Intel Xeon).", "r²SCAN+rVV10 single point with electric field gradients on a coarser k-mesh as a check (6 atoms, 1,296 k-points): 99 s on 4 vCPUs (Intel Xeon).", "r²SCAN+rVV10 single point (6 atoms, 630 k-points): 15 s on 16 vCPUs (AMD EPYC).", "Together these used 18 vCPU-minutes."]}}